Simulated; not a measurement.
{"title": "A matched pair for the selective deposition of Mo: MoCp₂H₂, with no inhibitor, on Ru(0001) and on SiO₂", "precursor": "MoCp₂H₂ [bis(cyclopentadienyl)dihydridomolybdenum]", "co-reactant": "H₂ [hydrogen]", "series": ["Selective deposition: MoCp₂H₂ [bis(cyclopentadienyl)dihydridomolybdenum], with no inhibitor, on two surfaces. The first is each member in turn, and the second is amorphous SiO₂ with 4.1 OH per nm²", "Selective deposition: each precursor, with no inhibitor, on two surfaces. The first is bare Ru(0001), and the second is amorphous SiO₂ with 4.1 OH per nm²"], "method": "Plane-wave PAW DFT, on periodic slabs. Learned potentials quenched any glass and proposed the poses and paths, and r²SCAN+rVV10 refined the lowest, so it gives the structures, bond lengths and charges. The other functionals' energies are single points on those structures, with hybrids only where the slab has a gap. A lower pose or path may exist, and only a few sorts of first reaction were searched.", "known_errors": "Such calculations failed our test of whether they predict a measured selectivity. A kinetic rule, which we fixed beforehand, turned their energies into a call of growth on one surface, on the other, or with no selectivity. It was right for 22 of 50 published cases (44%), where always saying “no selectivity” is right for 25. Of the 25 selective cases it got 6 and had 3 backwards, and it called 9 of the other 25 selective. Where all the functionals agreed it was right for 19 of 38. On 24 further cases it got 11, as does that same guess. This tests the slabs, the energies and that rule together, and says nothing of any one energy's accuracy. The simpler comparisons of rates that are given here weren't tested themselves, and neither they nor the methods' agreement should be read as a forecast of whether or where a film grows. Each surface is one small, ideal patch, which is taken to stay as it is. A rate is that of the most reactive site that was found, however scarce, so a face with few such sites can seem as reactive as one with many. Steps, grain boundaries, dirt, later reactions, the precursor's decomposition in the gas and the growth of nuclei are left out, so a ratio of first steps' rates isn't a film's selectivity. This method's transition states missed our check against measurements: r²SCAN+rVV10 put 18 of 19, mostly of small molecules on silicon and metals, lower against the gas than experiments do, and was off by 0.38 eV on average (76% of their mean size, or 3.7 decades in a rate at 250 °C), and rev-vdW-DF2 by 0.30 eV (59%). A second check judged r²SCAN+rVV10's mean errors by pass marks that we fixed beforehand. Its measurements are mostly of small molecules, and its desorptions mostly of weakly bound ones, near 200 K. The 55 free-energy barriers to desorption from metals were 22% off, mostly too high, which passes, but is no better than guessing one value for all (rev-vdW-DF2 was 30% off, mostly too low, and misses). Without Au and Ag r²SCAN+rVV10's error is 32%, which would miss. The 31 on bare oxides and graphite were 18% off, which passes (rev-vdW-DF2 was 29% off, and misses). The 20 prefactors of desorption were 1.5 decades off, mostly too high, which only just passes, but is no better than guessing one value for all. The 16 free-energy barriers to a first reaction on metals were 26% off, mostly too low, which misses (rev-vdW-DF2 was 26% off, mostly too low, and misses). The 14 free-energy barriers to a layer's decomposition on metals were 51% off, mostly too high, which misses, and is no better than guessing one value for all (rev-vdW-DF2 was 50% off, and misses). The worst was four times too high, in a perfect layer that left its fragments no free site, and 3 more layers gave no value. The 10 chances that a precursor reacts at a collision were 4.2 decades off, too high in 8, which misses, and is no better than guessing one value for all (rev-vdW-DF2 was 4.0 decades off, too high in 8, and misses). About half of those references are our estimates from the dose that saturates a face, whereas the calculation is for its best site. The 12 chances that H₂ or CH₄ reacts at a collision with a metal were 1.6 decades off, too high in 12, which passes (rev-vdW-DF2 was 1.0 decades off, too high in 10, and passes). The 43 full layers' densities were 27% off, which misses. On metals the outcome was right for 42 of 43 molecules that react on heating, and 18 of 27 that leave whole, which misses. Another 5 of its slowest cases hadn't ended. No rate was checked for a precursor of Mo, Ru or Hf, on a native oxide, or for any precursor on a layer. The SiO₂ slab isn't in its lowest form. The values here count from the slab as it was prepared, unless they say otherwise.", "definitions": "Energies are electronic ones, in eV, with no zero-point term. A binding energy, a top and a reaction energy count from the surface and the molecule apart, and are negative where they lie lower. A reaction's top is its highest saddle, or what stands in for one, and its products may lie higher still. Its barrier is that top above the whole molecule's bound state, as it's given. No barrier was searched between that state and the gas or a path's start, so the desorption barrier is taken as the binding's size. A reaction's values are those of the site where its path was followed, and its product may lie lower at another. A table of the fastest reaction's rates takes each method's own fastest at each temperature. A star marks what is bound to the surface, and ·H a molecule or ligand that has taken up a hydrogen.", "rates": {"about": "Rates are by transition-state theory, from each named method's energies on r²SCAN+rVV10's structures, with a value for each temperature. The spread is the range of the methods' logarithms. rev-vdW-DF2 and optB88-vdW are close kin, so their agreement shows little. Gases are ideal, with their translation, rigid rotation, symmetry number and spin. Calculated vibrations are r²SCAN+rVV10's harmonic ones, of the whole molecule and of the surface's light atoms that it engages. A small imaginary one counts as real, and any under 50 cm⁻¹ is raised to that. Estimated vibrations come from a rule of ours, which turns a gas's rigid motions into soft vibrations and is fitted to calculated ones, so their prefactors are only typical ones. On 919 calculated states, most of them outside that fit, it misses the free energy's thermal part by 12% on average (about 13-fold in a rate at 280 °C), and by far more with bulky ligands, so it's shifted to match a like calculated state where there is one. Where H₂ meets a precursor's fragment, the estimate for a top or an added product is instead the median of the like calculated ones, which misses those by 7% on average. Every site is taken to cover 0.2 nm², to match the calculated one, to ignore its neighbours and to trap each molecule that strikes it while it's empty. Desorption follows from that by detailed balance. “At once” marks a constant over kT/h, about 10¹³ s⁻¹, where this theory fails and no spread is given. A reaction's rate is how fast an unreacted site is converted for good, if that were its only reaction. A product can fall back until its by-product leaves, or until a further step uses it up, which is assumed to take a second. Only the time that a site spends unreacted is counted, so a rate can exceed that step's. An H atom that splits off an arriving molecule on a metal is assumed not to return. The rate includes the wait for a molecule, so it can't exceed the collisions, and methods that all reach that limit may still differ on the barrier. Tunnelling, other conformers and a weakly bound molecule's free gliding are left out, so the spread isn't the whole error. These are single steps on an ideal face, and not rates of growth.", "celsius": [150, 250, 350], "pressures_Pa": {"precursor": 10, "co-reactant": 100}}, "surfaces": {"Ru(0001)": {"is": "bare Ru(0001)", "work_function_eV": {"r²SCAN+rVV10": 5.15}}, "SiO₂": {"is": "amorphous SiO₂ with 4.1 OH per nm²", "note": "This is one patch of 1.5 nm² of one glass, whose sites differ from each other and from other patches'. It has strained small rings, and hollows about 5 Å deep.", "slab's_band_edges_from_the_vacuum_eV": {"r²SCAN+rVV10": {"highest_filled": -8.15, "lowest_empty": -1.93}, "HSE06-D3(BJ)": {"highest_filled": -9.09, "lowest_empty": -1.75}}}}, "precursor_on_the_clean_surfaces": {"Ru(0001)": {"cell": "1.01 nm², 64 atoms before the gas, 3×3 k-points and 510 eV", "doubts": ["Some of these results are doubtful; see the notes after them."], "whole_molecule": {"held_by": "4 bonds between its Mo and the face's Ru, 5 bonds between its C and the face's Ru and 2 bonds between its H and the face's Ru", "shortest_distances_Å": {"its Mo to the face's Ru": 2.43, "its C to the face's Ru": 2.16, "its H to the face's Ru": 1.81}, "its_most_stretched_bond": "Mo–C, by 106%", "bader_charge_of_the_bound_molecule_e": -0.41, "binding_energy_eV": {"r²SCAN+rVV10": -4.31, "rev-vdW-DF2": -3.81, "optB88-vdW": -3.63, "spread": "0.68 eV (16%)"}, "vibrations": "calculated", "desorption": {"log10_prefactor_per_second_at_250_C": 18.1, "log10_rate_constant_per_second": {"r²SCAN+rVV10": [-34.1, -24.1, -17.4], "rev-vdW-DF2": [-28.2, -19.3, -13.4], "optB88-vdW": [-26.0, -17.6, -11.9], "spread": [8.1, 6.5, 5.5]}}}, "fastest_reaction_by_r²SCAN+rVV10_at_250_C": {"equation": "MoCp₂H₂ → C₁₀H₁₁Mo* + H*, by C–H scission", "doubts": ["Some of these results are doubtful; see the notes after them."], "sort": "scission of one of its C–H bonds", "lengths_at_its_top_Å": {"C–H, parting": 1.64}, "bader_charge_of_the_gas's_atoms_at_its_end_e": -0.84, "barrier_eV": {"rev-vdW-DF2": 0.86, "optB88-vdW": 0.95}, "vibrations": "calculated", "log10_prefactor_per_second_at_250_C": 13.1, "notes_on_the_results": {"doubts": ["By r²SCAN+rVV10 at 250 °C its H could return within a second, so its rate holds only if that H is carried off.", "On its path the molecule comes near its periodic image, so the values include that contact."]}}, "log10_rate_of_the_fastest_reaction_per_site_per_second": {"r²SCAN+rVV10": [3.9, 4.2, 4.1], "rev-vdW-DF2": [4.0, 4.2, 4.1], "optB88-vdW": [3.3, 4.1, 4.1], "spread": [0.7, 0.1, 0.0]}, "other_reactions": [{"equation": "MoCp₂H₂ → MoH(C₅H₅)₂* + H*", "doubts": ["Some of these results are doubtful; see the notes after them."], "notes_on_the_results": {"doubts": ["Another proposed path, which might be lower, came to nothing in DFT."]}}], "notes_on_the_results": {"doubts": ["The bound molecule comes within 2.8 Å of its periodic image, so its energy includes that contact.", "The bound molecule has a bond far longer than in the gas (Mo–C, by 106%), so it's only loosely called whole. Its binding, and the barriers that count from it, are those of a molecule that has already opened or partly come apart."]}}, "SiO₂": {"cell": "1.45 nm², 101 atoms before the gas, 1×1 k-points and 540 eV", "whole_molecule": {"held_by": "3 dihydrogen bonds between its H and the face's H", "shortest_distances_Å": {"its H to the face's H": 1.71}, "bader_charge_of_the_bound_molecule_e": 0.11, "binding_energy_eV": {"r²SCAN+rVV10": -1.25, "rev-vdW-DF2": -1.16, "optB88-vdW": -1.42, "HSE06-D3(BJ)": -1.36, "ωB97M-V": -1.31, "spread": "0.26 eV (21%)"}, "vibrations": "calculated", "desorption": {"log10_prefactor_per_second_at_250_C": 17.3, "log10_rate_constant_per_second": {"r²SCAN+rVV10": [3.9, 6.5, 8.2], "rev-vdW-DF2": [5.0, 7.4, 9.0], "optB88-vdW": [1.9, 4.9, 6.9], "HSE06-D3(BJ)": [2.5, 5.4, 7.3], "ωB97M-V": [3.2, 5.9, 7.7], "spread": [3.1, 2.5, 2.1]}}}, "fastest_reaction_by_r²SCAN+rVV10_at_250_C": {"equation": "O–H* + MoCp₂H₂ → O–MoH(C₅H₅)₂* + H₂", "doubts": ["Some of these results are doubtful; see the notes after them."], "sort": "exchange of its H with the face's O–H", "lengths_at_its_top_Å": {"O–H, parting": 2.14, "Mo–H, parting": 2.48, "H–H, forming": 0.76, "Mo–O, forming": 2.92}, "barrier_eV": {"r²SCAN+rVV10": 1.46, "rev-vdW-DF2": 1.37, "optB88-vdW": 1.24, "HSE06-D3(BJ)": 1.62, "ωB97M-V": 1.51, "spread": "0.38 eV (26%)"}, "reaction_energy_with_the_by_product_in_the_gas_eV": {"r²SCAN+rVV10": -0.87, "rev-vdW-DF2": -0.86, "optB88-vdW": -1.23, "HSE06-D3(BJ)": -0.81, "ωB97M-V": -0.92, "spread": "0.42 eV (48%)"}, "desorption_barrier_of_the_by_product_eV": {"r²SCAN+rVV10": 0.06, "rev-vdW-DF2": 0.06, "optB88-vdW": 0.08, "HSE06-D3(BJ)": 0.08, "ωB97M-V": 0.08, "spread": "0.02 eV"}, "vibrations": "calculated", "log10_prefactor_per_second_at_250_C": 13.0, "notes_on_the_results": {"doubts": ["Bonds changed as its surface was relaxed, so that may differ from its description."]}}, "log10_rate_of_the_fastest_reaction_per_site_per_second": {"r²SCAN+rVV10": [-3.8, -2.7, -2.3], "rev-vdW-DF2": [-3.3, -2.7, -2.3], "optB88-vdW": [-1.0, 0.9, 0.8], "HSE06-D3(BJ)": [-5.5, -3.2, -2.7], "ωB97M-V": [-4.3, -2.7, -2.3], "spread": [4.5, 4.1, 3.5]}, "other_reactions": [{"equation": "O–H* + MoCp₂H₂ → O–MoH₂(C₅H₅)* + CpH", "r²SCAN+rVV10": {"reaction_energy_with_the_by_product_in_the_gas_eV": 1.22}}]}}, "co_reactant_on_the_clean_surface": {"Ru(0001)": {"cell": "1.01 nm², 64 atoms before the gas, 3×3 k-points and 510 eV", "doubts": ["Some of these results are doubtful; see the notes after them."], "whole_molecule": {"held_by": "2 bonds between its H and the face's Ru", "shortest_distances_Å": {"its H to the face's Ru": 1.7}, "its_most_stretched_bond": "H–H, by 28%", "bader_charge_of_the_bound_molecule_e": -0.07, "binding_energy_eV": {"r²SCAN+rVV10": -0.68, "rev-vdW-DF2": -0.51, "optB88-vdW": -0.43, "spread": "0.25 eV (37%)"}, "vibrations": "calculated", "desorption": {"log10_prefactor_per_second_at_250_C": 14.7, "log10_rate_constant_per_second": {"r²SCAN+rVV10": [7.1, 8.5, 9.5], "rev-vdW-DF2": [9.1, 10.2, 10.9], "optB88-vdW": [10.1, 11.0, 11.6], "spread": [3.0, 2.5, 2.1]}}}, "fastest_reaction_by_r²SCAN+rVV10_at_250_C": {"equation": "H₂ → H* + H*", "doubts": ["Some of these results are doubtful; see the notes after them."], "sort": "scission of its H–H bond", "lengths_at_its_top_Å": {"H–H, parting": 1.17}, "bader_charge_of_the_gas's_atoms_at_its_end_e": -0.56, "barrier_eV": {"r²SCAN+rVV10": 0.02, "rev-vdW-DF2": 0.03, "optB88-vdW": 0.04, "spread": "0.02 eV"}, "top_eV": {"r²SCAN+rVV10": -0.66, "rev-vdW-DF2": -0.48, "optB88-vdW": -0.38, "spread": "0.28 eV (42%)"}, "reaction_energy_eV": {"r²SCAN+rVV10": -1.38, "rev-vdW-DF2": -1.17, "optB88-vdW": -1.04, "spread": "0.34 eV (25%)"}, "vibrations": "calculated", "notes_on_the_results": {"doubts": ["By r²SCAN+rVV10 at 250 °C its H could return within a second, so its rate holds only if that H is carried off."]}}, "log10_rate_of_the_fastest_reaction_per_site_per_second": {"r²SCAN+rVV10": [6.3, 6.2, 6.2], "rev-vdW-DF2": [6.3, 6.2, 6.2], "optB88-vdW": [6.3, 6.2, 6.2], "spread": [0.0, 0.0, 0.0]}, "notes_on_the_results": {"doubts": ["The bound molecule has a bond far longer than in the gas (H–H, by 28%), so it's only loosely called whole."]}}}, "co_reactant_on_what_the_precursor_leaves_at_250_C": {"SiO₂": {"the_fragment": "It's the product of O–H* + MoCp₂H₂ → O–MoH(C₅H₅)₂* + H₂. The fragment is taken as given. By r²SCAN+rVV10 at 250 °C and 10 Pa it forms at 10^-2.7 s⁻¹ for each site. That first reaction has doubts of its own. An atom that is called the face's may be the fragment's.", "cell": "1.45 nm², 122 atoms before the gas, 1×1 k-points and 540 eV", "whole_molecule": {"held_by": "no bond or hydrogen bond, going by distances", "shortest_distances_Å": {"its H to the face's H": 2.27}, "bader_charge_of_the_bound_molecule_e": 0.0, "binding_energy_eV": {"r²SCAN+rVV10": -0.14, "rev-vdW-DF2": -0.14, "optB88-vdW": -0.16, "HSE06-D3(BJ)": -0.17, "ωB97M-V": -0.14, "spread": "0.03 eV (21%)"}, "vibrations": "calculated", "desorption": {"log10_prefactor_per_second_at_250_C": 13.1, "log10_rate_constant_per_second": {"r²SCAN+rVV10": [12.6, 12.7, 12.7], "rev-vdW-DF2": [12.5, 12.6, 12.7], "optB88-vdW": [12.3, 12.5, 12.6], "HSE06-D3(BJ)": [12.2, 12.4, 12.5], "ωB97M-V": [12.5, 12.6, 12.7], "spread": [0.4, 0.3, 0.2]}}}, "fastest_reaction_by_r²SCAN+rVV10_at_250_C": {"equation": "MoH(C₅H₅)₂* + H₂ → MoH₂(C₅H₅)₂* + H*, with that H on an atom that held the fragment, and then MoC₁₀H₁₂ leaves to the gas", "doubts": ["Its top is the highest structure on the lowest way through all that DFT's search calculated, and may be no true saddle.", "Some of these results are doubtful; see the notes after them."], "sort": "scission of its H–H bond across the fragment's bond to the face", "lengths_at_its_top_Å": {"H–H, parting": 0.76, "H–O, forming": 2.15, "Mo–H, forming": 2.48}, "barrier_eV": {"r²SCAN+rVV10": 1.22, "rev-vdW-DF2": 1.21, "optB88-vdW": 1.22, "HSE06-D3(BJ)": 1.23, "ωB97M-V": 1.26, "spread": "0.05 eV (4%)"}, "top_eV": {"r²SCAN+rVV10": 1.08, "rev-vdW-DF2": 1.07, "optB88-vdW": 1.06, "HSE06-D3(BJ)": 1.07, "ωB97M-V": 1.12, "spread": "0.06 eV (6%)"}, "reaction_energy_with_the_by_product_in_the_gas_eV": {"r²SCAN+rVV10": 0.87, "rev-vdW-DF2": 0.86, "optB88-vdW": 1.23, "HSE06-D3(BJ)": 0.81, "ωB97M-V": 0.92, "spread": "0.42 eV (48%)"}, "desorption_barrier_of_the_by_product_eV": {"r²SCAN+rVV10": 1.19, "rev-vdW-DF2": 1.1, "optB88-vdW": 1.38, "HSE06-D3(BJ)": 1.29, "ωB97M-V": 1.21, "spread": "0.28 eV (24%)"}, "vibrations": "calculated", "log10_prefactor_per_second_at_250_C": 11.6, "notes_on_the_results": {"doubts": ["An approximate top stands in for its transition state, so its rate is rough.", "Its by-product was taken away and the rest relaxed. A short scan of any bond that held it met nothing harder than the reaction itself, but no saddle was searched for, so the rate is an upper limit."]}}, "log10_rate_of_the_fastest_reaction_per_site_per_second": {"r²SCAN+rVV10": [-9.2, -6.6, -4.8], "rev-vdW-DF2": [-9.0, -6.5, -4.7], "optB88-vdW": [-8.9, -6.4, -4.6], "HSE06-D3(BJ)": [-9.0, -6.4, -4.7], "ωB97M-V": [-9.7, -7.0, -5.1], "spread": [0.8, 0.6, 0.5]}, "other_reactions": [{"equation": "MoH(C₅H₅)₂* + H₂ → MoH₂(C₅H₅)* + CpH", "doubts": ["Some of these results are doubtful; see the notes after them."], "r²SCAN+rVV10": {"top_eV": 1.73, "reaction_energy_with_the_by_product_in_the_gas_eV": 2.04}, "notes_on_the_results": {"doubts": ["Its top is a constrained structure, and no saddle."]}}]}}, "comparison": {"about": "These are calculated steps on ideal slabs, and no forecast of whether or where a film grows, even where the methods agree. A rule that we built on such steps called 22 of 50 published cases of selective deposition rightly (44%), where always saying “no selectivity” gets 25. What follows comes from the same states as the rates above. The precursor's uptake is how often an empty site gains it for at least a second. Where the bound molecule stays that long, every collision is assumed to count, less any that a calculated saddle before that state turns back. Otherwise it's the collisions times the chance of its likeliest reaction that leaves its central atom there. It has a range where a product can fall back or carry that atom off, or where the whole molecule, if it ignored its neighbours, would fill most sites but leaves within a second, as the further step that uses that state up takes a second or no time. Where r²SCAN+rVV10 has a by-product leave within that second, its calculated exit is the further step, and gives no range.", "log10_of_the_precursor's_uptake_on_Ru(0001)_over_that_on_SiO₂": {"r²SCAN+rVV10": ["0.0 to 7.5", 6.9, 6.5], "rev-vdW-DF2": ["4.5 to 7.5", 6.9, 6.5], "optB88-vdW": ["0.0 to 2.9", 3.2, 3.4], "spread": [4.6, 3.7, 3.1]}, "at_250_C": "By r²SCAN+rVV10, on Ru(0001) the precursor binds by 4.3 eV and stays, and is assumed to be taken up at every collision, which is an upper limit, as any barrier on its way in is left out. On Ru(0001) its bound state already has a bond far longer than in the gas, and so is partly reacted. On SiO₂ the precursor is taken up by reacting (O–H* + MoCp₂H₂ → O–MoH(C₅H₅)₂* + H₂), at about 10^-3 s⁻¹. Its calculated uptake is at least tenfold faster on Ru(0001) by all 3 methods. It's over 1 s⁻¹ on both by optB88-vdW."}}